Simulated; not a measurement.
{"material": "amorphous Sr₀.₇P₀.₃O₀.₈₈N₀.₃₈ on GaN", "family": "amorphous insulators on GaN and silicon carbide", "design": {"channel": "GaN", "host": "Sr", "guest": "P", "share": 0.3, "nitrogen": 0.3}, "what": "one periodic stack of amorphous Sr₀.₇P₀.₃O₀.₈₈N₀.₃₈ and GaN(0001), with two interfaces", "formula": "Ga120Sr35H18N141O50P15", "method": "Quenched from the melt with the learned potential PET-MAD, and partly relaxed in r²SCAN with the channel's inner planes held. The barriers use this stack's line-up, HSE06 edges for the channel, and dielectric-dependent PBE0 edges for the vibrating glass. The channel is two mirrored halves, whose backs are capped with hydrogen and face each other across a gap.", "check_against_measurements": {"summary": "Barriers for holes were compared with 18 photoemission values from three groups, mostly of simple oxides on GaN. A change of insulator within one group's values was 0.63 eV off, against 1.03 eV for predicting no change, but among the metal oxides alone it was hardly better than predicting no change. Barriers for electrons failed the same check (1.6 eV off, no better than no change), and oxynitrides, the interface's own dipole and the other properties are unchecked.", "properties": {"barrier for holes": {"bar": "missed, with an error in a change of 0.63 eV, where 0.5 was allowed and predicting no change gives 1.03", "least_change_taken_as_resolved": "0.65 eV"}}, "failed": {"barrier for electrons": "an error in a change of 1.63 eV, against a bar of 0.50 and 1.60 for predicting no change"}}, "known_limit": "Against 12 measured cases on GaN and SiC, ten of this method's conduction edges were within about 0.8 eV, as often high as low. MgO's was about 3 eV too low, and that of an oxide of Al and Ti 1.5 eV too high. So a change in the barrier for electrons between insulators was no better than predicting none.", "caveats": ["By our own rule, a cell is partly crystallised if its cations' strongest Bragg peak is over half a perfect crystal's. Glassy ones have 0.15 to 0.4 of it, and some lie between.", "The hybrid's gaps of these glasses can miss those of real films by about 2 eV either way. Silica's is 9.9 eV against a measured 8.9 (Afanas'ev and Stesmans, 2000), and MgO's barriers on GaN are 2.3 eV for holes and 0.1 for electrons, against a measured 1.2 and 2.8 (Supardan and colleagues, 2019)."], "quench_ps": 13.8, "partly_crystallised": false, "strongest_bragg_peak_of_the_cations": 0.235, "barriers_ev": {"electrons": null, "holes": null}, "r2scan_gap_at_one_k_point_ev": 0.086, "largest_force_left_ev_angstrom": 0.227, "structure_from_learned_potential": {"lattice_angstrom": [[9.567, 5.524, 0.0], [-9.567, 5.524, 0.0], [0.0, 0.0, 50.357]], "sites_fractional": [["Ga", 0.0064, 0.495, 0.5597], ["Ga", 0.1678, 0.8375, 0.5596], ["Ga", 0.995, 0.9982, 0.5593], ["Ga", 0.1621, 0.3266, 0.55], ["Ga", 0.3325, 0.6683, 0.5512], ["Ga", 0.3327, 0.1654, 0.5587], ["Ga", 0.5024, 0.5008, 0.5611], ["Ga", 0.6647, 0.8278, 0.5571], ["Ga", 0.4931, 0.9975, 0.5595], ["Ga", 0.6665, 0.3341, 0.5499], ["Ga", 0.8264, 0.6677, 0.5579], ["Ga", 0.8311, 0.1646, 0.5569], ["N", 0.1635, 0.6648, 0.5449], ["N", 0.3311, 0.0003, 0.5441], ["N", 0.1646, 0.1621, 0.5439], ["N", 0.3313, 0.4973, 0.5459], ["N", 0.5004, 0.8334, 0.5446], ["N", 0.5001, 0.3368, 0.5446], ["N", 0.6622, 0.6625, 0.5435], ["N", 0.8278, 0.9981, 0.5448], ["N", 0.6633, 0.1637, 0.545], ["N", 0.8389, 0.5018, 0.5465], ["N", 0.9972, 0.8309, 0.5459], ["N", 0.9963, 0.3292, 0.5433], ["Ga", 0.1646, 0.6673, 0.5055], ["Ga", 0.3329, 0.9998, 0.5061], ["Ga", 0.1663, 0.1631, 0.505], ["Ga", 0.3353, 0.5001, 0.5047], ["Ga", 0.5023, 0.8356, 0.5052], ["Ga", 0.4976, 0.3336, 0.5053], ["Ga", 0.6663, 0.6661, 0.5055], ["Ga", 0.8333, 0.9995, 0.5059], ["Ga", 0.6656, 0.1639, 0.5051], ["Ga", 0.8361, 0.5029, 0.5055], ["Ga", 0.0002, 0.8334, 0.5066], ["Ga", 0.9978, 0.3329, 0.5045], ["N", 0.0, 0.5, 0.4929], ["N", 0.1667, 0.8333, 0.4929], ["N", 0.0, 0.0, 0.4929], ["N", 0.1667, 0.3333, 0.4929], ["N", 0.3333, 0.6667, 0.4929], ["N", 0.3333, 0.1667, 0.4929], ["N", 0.5, 0.5, 0.4929], ["N", 0.6667, 0.8333, 0.4929], ["N", 0.5, 0.0, 0.4929], ["N", 0.6667, 0.3333, 0.4929], ["N", 0.8333, 0.6667, 0.4929], ["N", 0.8333, 0.1667, 0.4929], ["Ga", 0.0, 0.5, 0.454], ["Ga", 0.1667, 0.8333, 0.454], ["Ga", 0.0, 0.0, 0.454], ["Ga", 0.1667, 0.3333, 0.454], ["Ga", 0.3333, 0.6667, 0.454], ["Ga", 0.3333, 0.1667, 0.454], ["Ga", 0.5, 0.5, 0.454], ["Ga", 0.6667, 0.8333, 0.454], ["Ga", 0.5, 0.0, 0.454], ["Ga", 0.6667, 0.3333, 0.454], ["Ga", 0.8333, 0.6667, 0.454], ["Ga", 0.8333, 0.1667, 0.454], ["N", 0.1667, 0.6667, 0.4413], ["N", 0.3333, 1.0, 0.4413], ["N", 0.1667, 0.1667, 0.4413], ["N", 0.3333, 0.5, 0.4413], ["N", 0.5, 0.8333, 0.4413], ["N", 0.5, 0.3333, 0.4413], ["N", 0.6667, 0.6667, 0.4413], ["N", 0.8333, 1.0, 0.4413], ["N", 0.6667, 0.1667, 0.4413], ["N", 0.8333, 0.5, 0.4413], ["N", 0.0, 0.8333, 0.4413], ["N", 1.0, 0.3333, 0.4413], ["Ga", 0.1667, 0.6667, 0.4024], ["Ga", 0.3333, 1.0, 0.4024], ["Ga", 0.1667, 0.1667, 0.4024], ["Ga", 0.3333, 0.5, 0.4024], ["Ga", 0.5, 0.8333, 0.4024], ["Ga", 0.5, 0.3333, 0.4024], ["Ga", 0.6667, 0.6667, 0.4024], ["Ga", 0.8333, 1.0, 0.4024], ["Ga", 0.6667, 0.1667, 0.4024], ["Ga", 0.8333, 0.5, 0.4024], ["Ga", 0.0, 0.8333, 0.4024], ["Ga", 1.0, 0.3333, 0.4024], ["N", 0.0, 0.5, 0.3897], ["N", 0.1667, 0.8333, 0.3897], ["N", 0.0, 0.0, 0.3897], ["N", 0.1667, 0.3333, 0.3897], ["N", 0.3333, 0.6667, 0.3897], ["N", 0.3333, 0.1667, 0.3897], ["N", 0.5, 0.5, 0.3897], ["N", 0.6667, 0.8333, 0.3897], ["N", 0.5, 0.0, 0.3897], ["N", 0.6667, 0.3333, 0.3897], ["N", 0.8333, 0.6667, 0.3897], ["N", 0.8333, 0.1667, 0.3897], ["Ga", 0.0, 0.5, 0.3509], ["Ga", 0.1667, 0.8333, 0.3509], ["Ga", 0.0, 0.0, 0.3509], ["Ga", 0.1667, 0.3333, 0.3509], ["Ga", 0.3333, 0.6667, 0.3509], ["Ga", 0.3333, 0.1667, 0.3509], ["Ga", 0.5, 0.5, 0.3509], ["Ga", 0.6667, 0.8333, 0.3509], ["Ga", 0.5, 0.0, 0.3509], ["Ga", 0.6667, 0.3333, 0.3509], ["Ga", 0.8333, 0.6667, 0.3509], ["Ga", 0.8333, 0.1667, 0.3509], ["N", 0.1667, 0.6667, 0.3382], ["N", 0.3333, 1.0, 0.3382], ["N", 0.1667, 0.1667, 0.3382], ["N", 0.3333, 0.5, 0.3382], ["N", 0.5, 0.8333, 0.3382], ["N", 0.5, 0.3333, 0.3382], ["N", 0.6667, 0.6667, 0.3382], ["N", 0.8333, 1.0, 0.3382], ["N", 0.6667, 0.1667, 0.3382], ["N", 0.8333, 0.5, 0.3382], ["N", 0.0, 0.8333, 0.3382], ["N", 1.0, 0.3333, 0.3382], ["H", 0.3333, 1.0, 0.3179], ["H", 0.1667, 0.1667, 0.3179], ["H", 0.3333, 0.5, 0.3179], ["H", 0.5, 0.8333, 0.3179], ["H", 0.6667, 0.6667, 0.3179], ["H", 0.6667, 0.1667, 0.3179], ["H", 0.8333, 0.5, 0.3179], ["H", 0.0, 0.8333, 0.3179], ["H", 1.0, 0.3333, 0.3179], ["Ga", 0.0014, 0.4995, 0.9984], ["Ga", 0.1669, 0.8321, 0.0019], ["Ga", 0.0029, 0.9987, 0.9978], ["Ga", 0.1703, 0.3339, 0.9986], ["Ga", 0.3332, 0.6648, 0.0035], ["Ga", 0.341, 0.1639, 0.9964], ["Ga", 0.5083, 0.4996, 0.9962], ["Ga", 0.662, 0.833, 0.9995], ["Ga", 0.4937, 0.9907, 0.9995], ["Ga", 0.6662, 0.3309, 0.0063], ["Ga", 0.837, 0.672, 0.0022], ["Ga", 0.8361, 0.1638, 0.9988], ["N", 0.1632, 0.6631, 0.0134], ["N", 0.3337, 0.9985, 0.013], ["N", 0.1724, 0.1666, 0.0107], ["N", 0.3393, 0.4979, 0.0116], ["N", 0.499, 0.8304, 0.0159], ["N", 0.5003, 0.3324, 0.0127], ["N", 0.6678, 0.6679, 0.0121], ["N", 0.8352, 0.9977, 0.0119], ["N", 0.6651, 0.1614, 0.0118], ["N", 0.8342, 0.4999, 0.0124], ["N", 0.0027, 0.8355, 0.0144], ["N", 0.0018, 0.3333, 0.0135], ["Ga", 0.1658, 0.666, 0.0519], ["Ga", 0.3338, 0.0005, 0.0514], ["Ga", 0.1673, 0.1663, 0.0501], ["Ga", 0.3342, 0.4988, 0.0509], ["Ga", 0.5005, 0.8334, 0.0529], ["Ga", 0.4975, 0.3333, 0.0516], ["Ga", 0.6656, 0.6669, 0.051], ["Ga", 0.834, 0.9993, 0.0507], ["Ga", 0.6666, 0.1636, 0.0518], ["Ga", 0.8355, 0.5015, 0.0521], ["Ga", 0.0008, 0.8349, 0.0522], ["Ga", 0.0008, 0.3334, 0.0513], ["N", 0.0, 0.5, 0.0643], ["N", 0.1667, 0.8333, 0.0643], ["N", 0.0, 0.0, 0.0643], ["N", 0.1667, 0.3333, 0.0643], ["N", 0.3333, 0.6667, 0.0643], ["N", 0.3333, 0.1667, 0.0643], ["N", 0.5, 0.5, 0.0643], ["N", 0.6667, 0.8333, 0.0643], ["N", 0.5, 0.0, 0.0643], ["N", 0.6667, 0.3333, 0.0643], ["N", 0.8333, 0.6667, 0.0643], ["N", 0.8333, 0.1667, 0.0643], ["Ga", 0.0, 0.5, 0.1031], ["Ga", 0.1667, 0.8333, 0.1031], ["Ga", 0.0, 0.0, 0.1031], ["Ga", 0.1667, 0.3333, 0.1031], ["Ga", 0.3333, 0.6667, 0.1031], ["Ga", 0.3333, 0.1667, 0.1031], ["Ga", 0.5, 0.5, 0.1031], ["Ga", 0.6667, 0.8333, 0.1031], ["Ga", 0.5, 0.0, 0.1031], ["Ga", 0.6667, 0.3333, 0.1031], ["Ga", 0.8333, 0.6667, 0.1031], ["Ga", 0.8333, 0.1667, 0.1031], ["N", 0.1667, 0.6667, 0.1159], ["N", 0.3333, 1.0, 0.1159], ["N", 0.1667, 0.1667, 0.1159], ["N", 0.3333, 0.5, 0.1159], ["N", 0.5, 0.8333, 0.1159], ["N", 0.5, 0.3333, 0.1159], ["N", 0.6667, 0.6667, 0.1159], ["N", 0.8333, 1.0, 0.1159], ["N", 0.6667, 0.1667, 0.1159], ["N", 0.8333, 0.5, 0.1159], ["N", 0.0, 0.8333, 0.1159], ["N", 1.0, 0.3333, 0.1159], ["Ga", 0.1667, 0.6667, 0.1547], ["Ga", 0.3333, 1.0, 0.1547], ["Ga", 0.1667, 0.1667, 0.1547], ["Ga", 0.3333, 0.5, 0.1547], ["Ga", 0.5, 0.8333, 0.1547], ["Ga", 0.5, 0.3333, 0.1547], ["Ga", 0.6667, 0.6667, 0.1547], ["Ga", 0.8333, 1.0, 0.1547], ["Ga", 0.6667, 0.1667, 0.1547], ["Ga", 0.8333, 0.5, 0.1547], ["Ga", 0.0, 0.8333, 0.1547], ["Ga", 1.0, 0.3333, 0.1547], ["N", 0.0, 0.5, 0.1674], ["N", 0.1667, 0.8333, 0.1674], ["N", 0.0, 0.0, 0.1674], ["N", 0.1667, 0.3333, 0.1674], ["N", 0.3333, 0.6667, 0.1674], ["N", 0.3333, 0.1667, 0.1674], ["N", 0.5, 0.5, 0.1674], ["N", 0.6667, 0.8333, 0.1674], ["N", 0.5, 0.0, 0.1674], ["N", 0.6667, 0.3333, 0.1674], ["N", 0.8333, 0.6667, 0.1674], ["N", 0.8333, 0.1667, 0.1674], ["Ga", 0.0, 0.5, 0.2063], ["Ga", 0.1667, 0.8333, 0.2063], ["Ga", 0.0, 0.0, 0.2063], ["Ga", 0.1667, 0.3333, 0.2063], ["Ga", 0.3333, 0.6667, 0.2063], ["Ga", 0.3333, 0.1667, 0.2063], ["Ga", 0.5, 0.5, 0.2063], ["Ga", 0.6667, 0.8333, 0.2063], ["Ga", 0.5, 0.0, 0.2063], ["Ga", 0.6667, 0.3333, 0.2063], ["Ga", 0.8333, 0.6667, 0.2063], ["Ga", 0.8333, 0.1667, 0.2063], ["N", 0.1667, 0.6667, 0.219], ["N", 0.3333, 1.0, 0.219], ["N", 0.1667, 0.1667, 0.219], ["N", 0.3333, 0.5, 0.219], ["N", 0.5, 0.8333, 0.219], ["N", 0.5, 0.3333, 0.219], ["N", 0.6667, 0.6667, 0.219], ["N", 0.8333, 1.0, 0.219], ["N", 0.6667, 0.1667, 0.219], ["N", 0.8333, 0.5, 0.219], ["N", 0.0, 0.8333, 0.219], ["N", 1.0, 0.3333, 0.219], ["H", 0.3333, 1.0, 0.2393], ["H", 0.1667, 0.1667, 0.2393], ["H", 0.3333, 0.5, 0.2393], ["H", 0.5, 0.8333, 0.2393], ["H", 0.6667, 0.6667, 0.2393], ["H", 0.6667, 0.1667, 0.2393], ["H", 0.8333, 0.5, 0.2393], ["H", 0.0, 0.8333, 0.2393], ["H", 1.0, 0.3333, 0.2393], ["P", 0.2528, 0.5691, 0.6968], ["Sr", 0.2273, 0.5208, 0.8616], ["O", 0.3807, 0.1625, 0.9617], ["N", 0.9622, 0.6202, 0.6688], ["O", 0.8353, 0.1911, 0.594], ["N", 0.0115, 0.9693, 0.9607], ["Sr", 0.5039, 0.8943, 0.8783], ["N", 0.4786, 0.9897, 0.5959], ["O", 0.6406, 0.0791, 0.8437], ["O", 0.4945, 0.5779, 0.7916], ["N", 0.9953, 0.4739, 0.9606], ["Sr", 0.8009, 0.9797, 0.9283], ["O", 0.9218, 0.9631, 0.7619], ["Sr", 0.6113, 0.7764, 0.7434], ["N", 0.0629, 0.7989, 0.711], ["N", 0.0024, 0.5106, 0.8803], ["Sr", 0.6671, 0.9706, 0.8083], ["O", 0.7853, 0.6535, 0.595], ["O", 0.6697, 0.8034, 0.5936], ["O", 0.9355, 0.675, 0.8526], ["O", 0.8368, 0.1329, 0.7731], ["O", 0.0081, 0.7941, 0.9238], ["P", 0.0785, 0.7064, 0.6894], ["O", 0.9805, 0.2918, 0.6351], ["O", 0.071, 0.5385, 0.7588], ["Sr", 0.748, 0.7206, 0.8682], ["O", 0.8149, 0.4179, 0.8414], ["P", 0.0014, 0.3336, 0.9585], ["Sr", 0.8559, 0.7994, 0.6787], ["N", 0.6159, 0.8475, 0.9641], ["Sr", 0.0837, 0.2312, 0.6742], ["Sr", 0.7931, 0.3509, 0.6751], ["Sr", 0.5252, 0.1234, 0.9256], ["O", 0.246, 0.7628, 0.8269], ["O", 0.6324, 0.0013, 0.7253], ["Sr", 0.5326, 0.5604, 0.6847], ["O", 0.7475, 0.3583, 0.7222], ["O", 0.2097, 0.1437, 0.8837], ["P", 0.0666, 0.1324, 0.8787], ["Sr", 0.8507, 0.2262, 0.8706], ["N", 0.0335, 0.4632, 0.5957], ["N", 0.1505, 0.3444, 0.9605], ["O", 0.0033, 0.1091, 0.8033], ["O", 0.2261, 0.5451, 0.8091], ["O", 0.7542, 0.4951, 0.8836], ["O", 0.8637, 0.6278, 0.7848], ["P", 0.013, 0.8304, 0.9533], ["O", 0.1752, 0.9908, 0.8237], ["O", 0.1111, 0.4333, 0.702], ["N", 0.2225, 0.7026, 0.6922], ["O", 0.1419, 0.8221, 0.9649], ["Sr", 0.0086, 0.5574, 0.8048], ["N", 0.5238, 0.5286, 0.8418], ["P", 0.4806, 0.8628, 0.9614], ["Sr", 0.4409, 0.833, 0.6617], ["Sr", 0.1417, 0.0362, 0.7324], ["Sr", 0.6443, 0.4657, 0.8039], ["O", 0.3371, 0.9535, 0.6375], ["N", 0.397, 0.7901, 0.7838], ["Sr", 0.255, 0.7747, 0.742], ["Sr", 0.9223, 0.3134, 0.7374], ["O", 0.3434, 0.1962, 0.5934], ["O", 0.4664, 0.2373, 0.8135], ["O", 0.3231, 0.0185, 0.7509], ["Sr", 0.2052, 0.1747, 0.9352], ["Sr", 0.5153, 0.1673, 0.7195], ["Sr", 0.1632, 0.0367, 0.6228], ["N", 0.5385, 0.3047, 0.6699], ["O", 0.0882, 0.2484, 0.8585], ["N", 0.1826, 0.8368, 0.5965], ["N", 0.2992, 0.2161, 0.6997], ["N", 0.7018, 0.7647, 0.8201], ["O", 0.9582, 0.9844, 0.8692], ["O", 0.5403, 0.4988, 0.9611], ["O", 0.8801, 0.697, 0.966], ["O", 0.6765, 0.8914, 0.685], ["Sr", 0.8192, 0.9903, 0.6251], ["O", 0.305, 0.2725, 0.6487], ["P", 0.696, 0.0285, 0.6971], ["Sr", 0.8527, 0.5962, 0.7382], ["O", 0.016, 0.1652, 0.905], ["P", 0.3322, 0.7098, 0.8107], ["P", 0.9621, 0.1082, 0.7742], ["O", 0.7021, 0.6671, 0.7175], ["Sr", 0.166, 0.9039, 0.8661], ["N", 0.5086, 0.5316, 0.5977], ["P", 0.5402, 0.6446, 0.8206], ["Sr", 0.553, 0.23, 0.8558], ["Sr", 0.5281, 0.2198, 0.6198], ["P", 0.3331, 0.88, 0.6099], ["O", 0.3083, 0.5489, 0.6688], ["N", 0.8627, 0.1893, 0.9617], ["O", 0.3252, 0.6485, 0.8988], ["Sr", 0.3584, 0.0046, 0.7979], ["O", 0.6945, 0.0882, 0.9035], ["O", 0.334, 0.7415, 0.6181], ["Sr", 0.9685, 0.6343, 0.6195], ["N", 0.6733, 0.6942, 0.6393], ["Sr", 0.2456, 0.226, 0.8238], ["Sr", 0.7375, 0.5696, 0.9293], ["Sr", 0.9458, 0.8519, 0.806], ["P", 0.9156, 0.3292, 0.6113], ["Sr", 0.2846, 0.4993, 0.62], ["O", 0.6123, 0.0782, 0.6796], ["O", 0.992, 0.0076, 0.6563], ["Sr", 0.4583, 0.621, 0.9322], ["O", 0.0883, 0.2231, 0.7581], ["N", 0.4527, 0.7207, 0.8314], ["Sr", 0.2625, 0.4885, 0.7635], ["N", 0.37, 0.616, 0.719], ["O", 0.8003, 0.3582, 0.6227], ["O", 0.3998, 0.0355, 0.8856], ["O", 0.3434, 0.7119, 0.9676], ["O", 0.9874, 0.0134, 0.5942], ["P", 0.6515, 0.6634, 0.6086], ["Sr", 0.1522, 0.6578, 0.9246], ["P", 0.3814, 0.2561, 0.6732], ["O", 0.8509, 0.1465, 0.6971], ["O", 0.4459, 0.8859, 0.9331], ["O", 0.6776, 0.7285, 0.9115], ["P", 0.8852, 0.5261, 0.8655]]}, "structure_after_r2scan": {"lattice_angstrom": [[9.567, 5.524, 0.0], [-9.567, 5.524, 0.0], [0.0, 0.0, 50.357]], "sites_fractional": [["Ga", 0.008, 0.4977, 0.559], ["Ga", 0.1696, 0.8399, 0.5595], ["Ga", 0.999, 0.0025, 0.5595], ["Ga", 0.1626, 0.3279, 0.551], ["Ga", 0.3345, 0.6692, 0.5528], ["Ga", 0.34, 0.1695, 0.5598], ["Ga", 0.5037, 0.5058, 0.5607], ["Ga", 0.6677, 0.8306, 0.5571], ["Ga", 0.4929, 0.9965, 0.5598], ["Ga", 0.6664, 0.3353, 0.551], ["Ga", 0.8268, 0.6682, 0.5579], ["Ga", 0.8327, 0.1674, 0.5572], ["N", 0.1666, 0.6676, 0.5447], ["N", 0.3335, 0.0026, 0.5441], ["N", 0.1707, 0.1658, 0.5444], ["N", 0.3315, 0.4984, 0.5451], ["N", 0.5022, 0.8336, 0.5445], ["N", 0.5024, 0.3411, 0.5444], ["N", 0.665, 0.6658, 0.5431], ["N", 0.831, 0.0018, 0.5448], ["N", 0.6636, 0.1649, 0.5451], ["N", 0.8392, 0.5027, 0.546], ["N", 0.998, 0.8331, 0.546], ["N", 0.9972, 0.33, 0.543], ["Ga", 0.1658, 0.6678, 0.5058], ["Ga", 0.3332, 0.0003, 0.5063], ["Ga", 0.1672, 0.1639, 0.5056], ["Ga", 0.3349, 0.5003, 0.5051], ["Ga", 0.502, 0.835, 0.5056], ["Ga", 0.4979, 0.3341, 0.5057], ["Ga", 0.6665, 0.6665, 0.5055], ["Ga", 0.8336, 0.9999, 0.5062], ["Ga", 0.6655, 0.1642, 0.5056], ["Ga", 0.8358, 0.5027, 0.5058], ["Ga", 0.0001, 0.8337, 0.5069], ["Ga", 0.9982, 0.3328, 0.5047], ["N", 0.0, 0.5, 0.4929], ["N", 0.1667, 0.8333, 0.4929], ["N", 0.0, 0.0, 0.4929], ["N", 0.1667, 0.3333, 0.4929], ["N", 0.3333, 0.6667, 0.4929], ["N", 0.3333, 0.1667, 0.4929], ["N", 0.5, 0.5, 0.4929], ["N", 0.6667, 0.8333, 0.4929], ["N", 0.5, 0.0, 0.4929], ["N", 0.6667, 0.3333, 0.4929], ["N", 0.8333, 0.6667, 0.4929], ["N", 0.8333, 0.1667, 0.4929], ["Ga", 0.0, 0.5, 0.454], ["Ga", 0.1667, 0.8333, 0.454], ["Ga", 0.0, 0.0, 0.454], ["Ga", 0.1667, 0.3333, 0.454], ["Ga", 0.3333, 0.6667, 0.454], ["Ga", 0.3333, 0.1667, 0.454], ["Ga", 0.5, 0.5, 0.454], ["Ga", 0.6667, 0.8333, 0.454], ["Ga", 0.5, 0.0, 0.454], ["Ga", 0.6667, 0.3333, 0.454], ["Ga", 0.8333, 0.6667, 0.454], ["Ga", 0.8333, 0.1667, 0.454], ["N", 0.1667, 0.6667, 0.4413], ["N", 0.3333, 1.0, 0.4413], ["N", 0.1667, 0.1667, 0.4413], ["N", 0.3333, 0.5, 0.4413], ["N", 0.5, 0.8333, 0.4413], ["N", 0.5, 0.3333, 0.4413], ["N", 0.6667, 0.6667, 0.4413], ["N", 0.8333, 1.0, 0.4413], ["N", 0.6667, 0.1667, 0.4413], ["N", 0.8333, 0.5, 0.4413], ["N", 0.0, 0.8333, 0.4413], ["N", 1.0, 0.3333, 0.4413], ["Ga", 0.1667, 0.6667, 0.4024], ["Ga", 0.3333, 1.0, 0.4024], ["Ga", 0.1667, 0.1667, 0.4024], ["Ga", 0.3333, 0.5, 0.4024], ["Ga", 0.5, 0.8333, 0.4024], ["Ga", 0.5, 0.3333, 0.4024], ["Ga", 0.6667, 0.6667, 0.4024], ["Ga", 0.8333, 1.0, 0.4024], ["Ga", 0.6667, 0.1667, 0.4024], ["Ga", 0.8333, 0.5, 0.4024], ["Ga", 0.0, 0.8333, 0.4024], ["Ga", 1.0, 0.3333, 0.4024], ["N", 0.0, 0.5, 0.3897], ["N", 0.1667, 0.8333, 0.3897], ["N", 0.0, 0.0, 0.3897], ["N", 0.1667, 0.3333, 0.3897], ["N", 0.3333, 0.6667, 0.3897], ["N", 0.3333, 0.1667, 0.3897], ["N", 0.5, 0.5, 0.3897], ["N", 0.6667, 0.8333, 0.3897], ["N", 0.5, 0.0, 0.3897], ["N", 0.6667, 0.3333, 0.3897], ["N", 0.8333, 0.6667, 0.3897], ["N", 0.8333, 0.1667, 0.3897], ["Ga", 0.0, 0.5, 0.3509], ["Ga", 0.1667, 0.8333, 0.3509], ["Ga", 0.0, 0.0, 0.3509], ["Ga", 0.1667, 0.3333, 0.3509], ["Ga", 0.3333, 0.6667, 0.3509], ["Ga", 0.3333, 0.1667, 0.3509], ["Ga", 0.5, 0.5, 0.3509], ["Ga", 0.6667, 0.8333, 0.3509], ["Ga", 0.5, 0.0, 0.3509], ["Ga", 0.6667, 0.3333, 0.3509], ["Ga", 0.8333, 0.6667, 0.3509], ["Ga", 0.8333, 0.1667, 0.3509], ["N", 0.1667, 0.6667, 0.3382], ["N", 0.3333, 1.0, 0.3382], ["N", 0.1667, 0.1667, 0.3382], ["N", 0.3333, 0.5, 0.3382], ["N", 0.5, 0.8333, 0.3382], ["N", 0.5, 0.3333, 0.3382], ["N", 0.6667, 0.6667, 0.3382], ["N", 0.8333, 1.0, 0.3382], ["N", 0.6667, 0.1667, 0.3382], ["N", 0.8333, 0.5, 0.3382], ["N", 0.0, 0.8333, 0.3382], ["N", 1.0, 0.3333, 0.3382], ["H", 0.3333, 1.0, 0.3179], ["H", 0.1667, 0.1667, 0.3179], ["H", 0.3333, 0.5, 0.3179], ["H", 0.5, 0.8333, 0.3179], ["H", 0.6667, 0.6667, 0.3179], ["H", 0.6667, 0.1667, 0.3179], ["H", 0.8333, 0.5, 0.3179], ["H", 0.0, 0.8333, 0.3179], ["H", 1.0, 0.3333, 0.3179], ["Ga", 0.0001, 0.5006, 0.9987], ["Ga", 0.1657, 0.8335, 0.0014], ["Ga", 0.0008, 0.9987, 0.9977], ["Ga", 0.1693, 0.3343, 0.9986], ["Ga", 0.3322, 0.6664, 0.0027], ["Ga", 0.338, 0.1645, 0.9962], ["Ga", 0.5085, 0.5006, 0.9958], ["Ga", 0.6612, 0.8332, 0.9996], ["Ga", 0.4932, 0.9913, 0.9996], ["Ga", 0.6648, 0.3317, 0.006], ["Ga", 0.8361, 0.6726, 0.0021], ["Ga", 0.8351, 0.165, 0.9992], ["N", 0.1626, 0.6647, 0.0131], ["N", 0.3328, 0.9995, 0.0126], ["N", 0.1701, 0.1669, 0.0107], ["N", 0.3385, 0.4994, 0.0111], ["N", 0.4974, 0.8305, 0.0158], ["N", 0.4987, 0.3327, 0.0125], ["N", 0.6674, 0.6682, 0.0122], ["N", 0.8343, 0.9989, 0.012], ["N", 0.6644, 0.1624, 0.0117], ["N", 0.8336, 0.5007, 0.0123], ["N", 0.0022, 0.8363, 0.0143], ["N", 0.0014, 0.3345, 0.0133], ["Ga", 0.166, 0.6665, 0.0517], ["Ga", 0.3336, 0.0006, 0.0511], ["Ga", 0.167, 0.1663, 0.05], ["Ga", 0.3343, 0.4991, 0.0506], ["Ga", 0.5002, 0.8333, 0.0528], ["Ga", 0.4972, 0.3333, 0.0514], ["Ga", 0.6655, 0.6668, 0.0509], ["Ga", 0.8339, 0.9994, 0.0507], ["Ga", 0.6664, 0.1639, 0.0517], ["Ga", 0.8353, 0.5015, 0.052], ["Ga", 0.0008, 0.8351, 0.0521], ["Ga", 0.0009, 0.3336, 0.0513], ["N", 0.0, 0.5, 0.0643], ["N", 0.1667, 0.8333, 0.0643], ["N", 0.0, 0.0, 0.0643], ["N", 0.1667, 0.3333, 0.0643], ["N", 0.3333, 0.6667, 0.0643], ["N", 0.3333, 0.1667, 0.0643], ["N", 0.5, 0.5, 0.0643], ["N", 0.6667, 0.8333, 0.0643], ["N", 0.5, 0.0, 0.0643], ["N", 0.6667, 0.3333, 0.0643], ["N", 0.8333, 0.6667, 0.0643], ["N", 0.8333, 0.1667, 0.0643], ["Ga", 0.0, 0.5, 0.1031], ["Ga", 0.1667, 0.8333, 0.1031], ["Ga", 0.0, 0.0, 0.1031], ["Ga", 0.1667, 0.3333, 0.1031], ["Ga", 0.3333, 0.6667, 0.1031], ["Ga", 0.3333, 0.1667, 0.1031], ["Ga", 0.5, 0.5, 0.1031], ["Ga", 0.6667, 0.8333, 0.1031], ["Ga", 0.5, 0.0, 0.1031], ["Ga", 0.6667, 0.3333, 0.1031], ["Ga", 0.8333, 0.6667, 0.1031], ["Ga", 0.8333, 0.1667, 0.1031], ["N", 0.1667, 0.6667, 0.1159], ["N", 0.3333, 1.0, 0.1159], ["N", 0.1667, 0.1667, 0.1159], ["N", 0.3333, 0.5, 0.1159], ["N", 0.5, 0.8333, 0.1159], ["N", 0.5, 0.3333, 0.1159], ["N", 0.6667, 0.6667, 0.1159], ["N", 0.8333, 1.0, 0.1159], ["N", 0.6667, 0.1667, 0.1159], ["N", 0.8333, 0.5, 0.1159], ["N", 0.0, 0.8333, 0.1159], ["N", 1.0, 0.3333, 0.1159], ["Ga", 0.1667, 0.6667, 0.1547], ["Ga", 0.3333, 1.0, 0.1547], ["Ga", 0.1667, 0.1667, 0.1547], ["Ga", 0.3333, 0.5, 0.1547], ["Ga", 0.5, 0.8333, 0.1547], ["Ga", 0.5, 0.3333, 0.1547], ["Ga", 0.6667, 0.6667, 0.1547], ["Ga", 0.8333, 1.0, 0.1547], ["Ga", 0.6667, 0.1667, 0.1547], ["Ga", 0.8333, 0.5, 0.1547], ["Ga", 0.0, 0.8333, 0.1547], ["Ga", 1.0, 0.3333, 0.1547], ["N", 0.0, 0.5, 0.1674], ["N", 0.1667, 0.8333, 0.1674], ["N", 0.0, 0.0, 0.1674], ["N", 0.1667, 0.3333, 0.1674], ["N", 0.3333, 0.6667, 0.1674], ["N", 0.3333, 0.1667, 0.1674], ["N", 0.5, 0.5, 0.1674], ["N", 0.6667, 0.8333, 0.1674], ["N", 0.5, 0.0, 0.1674], ["N", 0.6667, 0.3333, 0.1674], ["N", 0.8333, 0.6667, 0.1674], ["N", 0.8333, 0.1667, 0.1674], ["Ga", 0.0, 0.5, 0.2063], ["Ga", 0.1667, 0.8333, 0.2063], ["Ga", 0.0, 0.0, 0.2063], ["Ga", 0.1667, 0.3333, 0.2063], ["Ga", 0.3333, 0.6667, 0.2063], ["Ga", 0.3333, 0.1667, 0.2063], ["Ga", 0.5, 0.5, 0.2063], ["Ga", 0.6667, 0.8333, 0.2063], ["Ga", 0.5, 0.0, 0.2063], ["Ga", 0.6667, 0.3333, 0.2063], ["Ga", 0.8333, 0.6667, 0.2063], ["Ga", 0.8333, 0.1667, 0.2063], ["N", 0.1667, 0.6667, 0.219], ["N", 0.3333, 1.0, 0.219], ["N", 0.1667, 0.1667, 0.219], ["N", 0.3333, 0.5, 0.219], ["N", 0.5, 0.8333, 0.219], ["N", 0.5, 0.3333, 0.219], ["N", 0.6667, 0.6667, 0.219], ["N", 0.8333, 1.0, 0.219], ["N", 0.6667, 0.1667, 0.219], ["N", 0.8333, 0.5, 0.219], ["N", 0.0, 0.8333, 0.219], ["N", 1.0, 0.3333, 0.219], ["H", 0.3333, 1.0, 0.2393], ["H", 0.1667, 0.1667, 0.2393], ["H", 0.3333, 0.5, 0.2393], ["H", 0.5, 0.8333, 0.2393], ["H", 0.6667, 0.6667, 0.2393], ["H", 0.6667, 0.1667, 0.2393], ["H", 0.8333, 0.5, 0.2393], ["H", 0.0, 0.8333, 0.2393], ["H", 1.0, 0.3333, 0.2393], ["P", 0.2626, 0.5865, 0.6985], ["Sr", 0.2268, 0.52, 0.8626], ["O", 0.3674, 0.1628, 0.961], ["N", 0.9737, 0.6421, 0.6688], ["O", 0.8345, 0.1997, 0.5939], ["N", 0.0032, 0.9696, 0.9604], ["Sr", 0.5036, 0.8968, 0.8798], ["N", 0.4786, 0.9762, 0.5958], ["O", 0.6456, 0.0821, 0.8441], ["O", 0.4613, 0.5383, 0.7975], ["N", 0.9962, 0.478, 0.9605], ["Sr", 0.7911, 0.9834, 0.929], ["O", 0.933, 0.9666, 0.7608], ["Sr", 0.6302, 0.8273, 0.7404], ["N", 0.0718, 0.8183, 0.7116], ["N", 0.0058, 0.5244, 0.8786], ["Sr", 0.6792, 0.9724, 0.8099], ["O", 0.7822, 0.6468, 0.5944], ["O", 0.6922, 0.8175, 0.5929], ["O", 0.9335, 0.6822, 0.8499], ["O", 0.8089, 0.1049, 0.7643], ["O", 0.0027, 0.7973, 0.9236], ["P", 0.0867, 0.724, 0.6903], ["O", 0.0012, 0.2991, 0.6325], ["O", 0.0783, 0.5587, 0.7592], ["Sr", 0.7454, 0.7265, 0.8684], ["O", 0.8167, 0.4257, 0.8402], ["P", 0.9991, 0.3365, 0.959], ["Sr", 0.866, 0.8167, 0.6778], ["N", 0.6134, 0.8416, 0.9643], ["Sr", 0.0851, 0.2466, 0.6754], ["Sr", 0.796, 0.3842, 0.6759], ["Sr", 0.5105, 0.1219, 0.9267], ["O", 0.2559, 0.7888, 0.826], ["O", 0.613, 0.0155, 0.7148], ["Sr", 0.5375, 0.572, 0.6868], ["O", 0.7503, 0.3863, 0.7225], ["O", 0.2041, 0.1444, 0.882], ["P", 0.0605, 0.1283, 0.8758], ["Sr", 0.855, 0.2374, 0.8709], ["N", 0.0396, 0.47, 0.5944], ["N", 0.1459, 0.3423, 0.9601], ["O", 0.9534, 0.1019, 0.8024], ["O", 0.2256, 0.5638, 0.8096], ["O", 0.7552, 0.5052, 0.8819], ["O", 0.8689, 0.6475, 0.7852], ["P", 0.008, 0.8322, 0.9532], ["O", 0.1822, 0.0156, 0.8201], ["O", 0.1244, 0.4497, 0.7047], ["N", 0.2287, 0.7171, 0.6928], ["O", 0.1393, 0.8269, 0.9644], ["Sr", 0.0144, 0.579, 0.8053], ["N", 0.4784, 0.5276, 0.8488], ["P", 0.4824, 0.8641, 0.9615], ["Sr", 0.4414, 0.8364, 0.6619], ["Sr", 0.1528, 0.055, 0.7335], ["Sr", 0.6625, 0.4844, 0.8069], ["O", 0.3379, 0.9546, 0.637], ["N", 0.412, 0.8037, 0.7847], ["Sr", 0.2644, 0.7941, 0.7425], ["Sr", 0.9254, 0.3369, 0.7379], ["O", 0.375, 0.2, 0.5942], ["O", 0.4809, 0.2573, 0.8166], ["O", 0.3411, 0.0425, 0.7505], ["Sr", 0.1921, 0.1709, 0.9341], ["Sr", 0.5182, 0.1878, 0.7186], ["Sr", 0.1763, 0.0532, 0.6234], ["N", 0.5379, 0.324, 0.6689], ["O", 0.0829, 0.2479, 0.8564], ["N", 0.183, 0.8423, 0.5961], ["N", 0.3016, 0.2388, 0.6998], ["N", 0.6845, 0.7422, 0.8196], ["O", 0.9603, 0.9821, 0.8641], ["O", 0.5428, 0.4997, 0.9607], ["O", 0.8776, 0.6973, 0.9658], ["O", 0.7031, 0.9347, 0.6769], ["Sr", 0.8272, 0.0023, 0.626], ["O", 0.3012, 0.291, 0.6487], ["P", 0.7018, 0.0618, 0.6891], ["Sr", 0.8575, 0.6276, 0.7391], ["O", 0.9988, 0.1511, 0.9016], ["P", 0.3353, 0.7249, 0.8113], ["P", 0.9441, 0.1032, 0.772], ["O", 0.7139, 0.7045, 0.7162], ["Sr", 0.17, 0.9123, 0.8632], ["N", 0.5067, 0.5526, 0.596], ["P", 0.5217, 0.6312, 0.8236], ["Sr", 0.5596, 0.2309, 0.8584], ["Sr", 0.5459, 0.1957, 0.6241], ["P", 0.3299, 0.8761, 0.6099], ["O", 0.3154, 0.5629, 0.6704], ["N", 0.8595, 0.1928, 0.9617], ["O", 0.3227, 0.654, 0.8987], ["Sr", 0.3742, 0.029, 0.7981], ["O", 0.6912, 0.1095, 0.9032], ["O", 0.3218, 0.7355, 0.619], ["Sr", 0.9742, 0.6414, 0.62], ["N", 0.6785, 0.7001, 0.6387], ["Sr", 0.2655, 0.2579, 0.8235], ["Sr", 0.7374, 0.5759, 0.9288], ["Sr", 0.9442, 0.8679, 0.8084], ["P", 0.9271, 0.3378, 0.611], ["Sr", 0.2876, 0.498, 0.6226], ["O", 0.6264, 0.1094, 0.6691], ["O", 0.0045, 0.0253, 0.6558], ["Sr", 0.4559, 0.621, 0.9318], ["O", 0.0755, 0.2309, 0.7596], ["N", 0.4528, 0.7288, 0.8322], ["Sr", 0.2671, 0.5046, 0.764], ["N", 0.3848, 0.6412, 0.7198], ["O", 0.8175, 0.3685, 0.6242], ["O", 0.3932, 0.033, 0.8853], ["O", 0.3412, 0.7146, 0.9666], ["O", 0.0056, 0.0399, 0.5937], ["P", 0.6556, 0.6714, 0.6081], ["Sr", 0.1532, 0.6683, 0.9248], ["P", 0.3815, 0.2772, 0.6729], ["O", 0.8502, 0.1862, 0.6942], ["O", 0.4572, 0.8896, 0.9326], ["O", 0.6768, 0.7372, 0.9111], ["P", 0.8863, 0.5361, 0.8639]]}, "definitions": "The barrier for holes is the channel's valence edge less the insulator's, and that for electrons is the insulator's conduction edge less the channel's. By our own rule, the glass's valence edge passes over one filled level for every 20 anions, which in oxides usually puts it 0.2 to 0.7 eV under the highest, and with nitrogen can put it further. Its conduction edge passes over up to as many empty levels that are spread over fewer than ten atoms.", "notes_on_the_results": {"why_null": "Most of this design's stacks have no gap, so charge can cross their interfaces and pin the line-up. The mean barriers are left null, as are those of each stack with no gap."}, "run_times": ["r²SCAN and HSE06 on the channel's crystal (4 atoms): 11 s on 16 vCPUs (Intel Xeon).", "melt, quench and vibrations of the glass with PET-MAD, 6 runs (106 atoms): 1,829 to 1,896 s each on 4 vCPUs (AMD EPYC).", "r²SCAN relaxation of the glass in the DFT code, 6 runs (106 atoms): 182 to 665 s each on 16 vCPUs (AMD EPYC, Intel Xeon).", "levels of the glass in the DFT code, once with HSE06 and twice with dielectric-dependent PBE0, 6 runs (106 atoms): 211 to 409 s each on 16 vCPUs (AMD EPYC, Intel Xeon).", "melt and quench of the insulator on the channel with PET-MAD, 10 runs (289 atoms): 695 to 4,413 s each on 16 vCPUs (AMD EPYC, Intel Xeon).", "r²SCAN relaxation of the stack in the DFT code, 10 runs (379 atoms): 596 to 2,783 s each on 16 vCPUs (AMD EPYC, Intel Xeon)."]}